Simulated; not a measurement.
{"formula": "Na2SnTeO6", "space_group": "P-31c", "property": "spin–orbit splittings at the band edges", "method": {"name": "r²SCAN with spin–orbit coupling", "program": "dft", "known_error": "In our tests on 11 semiconductors with no atom heavier than tellurium, r²SCAN's split-off energies were typically 5% under the measured ones (in Carrier and Wei, arXiv:cond-mat/0403409), while its gaps are usually too narrow, and its spin splittings have had only one test against measurement (Sakano et al., arXiv:1205.3005)."}, "notes": ["The bands, and so the gap, were made self-consistent with spin–orbit coupling, with no atom moved.", "The crystal has an inversion, which with time reversal keeps every level twofold, so no band's spins are split.", "Coordinates of k are in the reciprocal axes of the conventional cell.", "The remaining notes are on the crystal's structure and ground state.", "The gap in r²SCAN is typically 20 to 30% too narrow, by our tests."], "values": {"r²SCAN_gap_without_the_coupling_eV": 3.21, "r²SCAN_gap_with_the_coupling_eV": 3.21, "valence_top_at": "near k = (0.33, 0.29, 0.5)", "conduction_bottom_at": "Γ", "valence_spin_splitting_meV": 0, "valence_spin_splitting_coefficient_α_eV_Å": 0, "conduction_spin_splitting_meV": 0, "conduction_spin_splitting_coefficient_α_eV_Å": 0}, "structure": {"cell": {"a": 5.331, "c": 10.733}, "sites": [["Na", "4f", "1/3", "2/3", 0.5468], ["Sn", "2c", "1/3", "2/3", 0.25], ["Te", "2a", 0, 0, 0.25], ["O", "12i", 0.0396, 0.3171, 0.1459]], "relaxed_in": "r²SCAN", "starting_structure": "a calculated one from the Materials Cloud three-dimensional crystals database, as copied in the data set Massive Atomic Diversity"}, "ground_state": {"method": "r²SCAN", "program": "dft", "energy_above_hull_meV_per_atom": 33, "magnetic_order": "none"}, "notes_on_the_results": {"notes": ["Without the coupling, neither edge is a threefold level that lies clear of the other bands, so no split-off energy is given.", "The remaining notes are on the crystal's structure and ground state.", "The crystal lies 33 meV per atom above another structure of this formula, one from our own calculations in space group R3."]}, "run_times": {"this_property": ["r²SCAN+SOC single point with band energies (20 atoms, 48 k-points, with a search for the band edges over many further k-points): 14 s on 16 vCPUs (AMD EPYC)."]}}